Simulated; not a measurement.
{"formula": "Fe2Rh3Ir5", "space_group": "C2/m", "property": "Mössbauer parameters", "of": {"nucleus": "193Ir"}, "method": {"name": "r²SCAN", "program": "dft", "known_error": "These runs use the DFT code's usual PAW data, as the ground state did."}, "notes": ["The hyperfine field rests on the calculated magnetic order, leaves out its orbital and dipolar parts, which can be as large, and isn't given as a value. It has hardly been tested at this nucleus, and may be several times off.", "Spin–orbit coupling is left out, which can move the gradients at and beside Ir. In our tests it moved some heavy elements' by next to nothing, and Bi's in Bi₂Se₃ by over half.", "The gradients are those of the magnetic state, whose order, uneven filling of the orbitals or slight distortion can give a site a gradient or an asymmetry that the structure's symmetry forbids.", "The remaining notes are on the crystal's structure and ground state.", "r²SCAN puts the magnetic metals Cr, Fe and Co too low in energy beside many of their compounds, so one that has been made can seem unstable, most of all where that element is among its competing phases.", "r²SCAN can give a metal moments that are too large, or that the real one lacks, and can choose the wrong order."], "structure": {"cell": {"a": 8.447, "b": 3.816, "c": 8.525, "beta": 90.95}, "sites": [["Fe", "4i", 0.1931, 0, 0.6008], ["Rh", "2a", 0, 0, 0], ["Rh", "4i", 0.1053, 0, 0.304], ["Ir", "2d", 0, 0.5, 0.5], ["Ir", "4i", 0.2955, 0, 0.8951], ["Ir", "4i", 0.4046, 0, 0.1998]], "relaxed_in": "r²SCAN", "starting_structure": "a calculated one from the Alexandria database"}, "values": {"sites": {"Ir1": {"isomer_shift_mm_per_s": 0.55, "quadrupole_splitting_mm_per_s": 1.18, "Vzz_1e21_V_per_m2": 7.17, "asymmetry": 0.63, "Vzz_axis": "at 50° to its shortest bond (to Fe)", "contact_hyperfine_field_T": null}, "Ir2": {"isomer_shift_mm_per_s": 0.44, "quadrupole_splitting_mm_per_s": 0.34, "Vzz_1e21_V_per_m2": 2.19, "asymmetry": 0.33, "Vzz_axis": "at 75° to its shortest bond (to Fe)", "contact_hyperfine_field_T": null}, "Ir3": {"isomer_shift_mm_per_s": 0.54, "quadrupole_splitting_mm_per_s": -0.55, "Vzz_1e21_V_per_m2": -3.55, "asymmetry": 0.27, "Vzz_axis": "at 50° to its shortest bond (to Ir)", "contact_hyperfine_field_T": null}}, "mean_isomer_shift_mm_per_s": 0.5}, "ground_state": {"method": "r²SCAN", "program": "dft", "energy_above_hull_meV_per_atom": 30, "magnetic_order": "antiferromagnetic"}, "notes_on_the_results": {"notes": ["The parameters are for atoms at rest. Velocities are for the γ ray of 73 keV. The splitting has the sign of eQVzz, for the ground level's tabulated quadrupole moment Q of +751 mb (Stone, IAEA, INDC(NDS)-0833, 2021). A site's number counts its element's sites in the structure's order.", "At Ir1 the calculation gives a contact hyperfine field of zero.", "At Ir2 the calculation gives a contact hyperfine field of size 11.7 T.", "At Ir3 the calculation gives a contact hyperfine field of size 7.2 T.", "By Löwdin's projections in the DFT code, Ir1's d orbitals hold 8.00 electrons, and dxy + dx²−y² − (dxz + dyz)/2 − dz² is −0.11, with z along the axis of Vzz; Ir2's d orbitals hold 7.89 electrons, and dxy + dx²−y² − (dxz + dyz)/2 − dz² is +0.07, with z along the axis of Vzz; Ir3's d orbitals hold 7.87 electrons, and dxy + dx²−y² − (dxz + dyz)/2 − dz² is +0.02, with z along the axis of Vzz. These counts move charge from anions to cations, so they compare only between sites with like neighbours, and to about 0.03 electron. A positive imbalance makes Vzz more positive, but uneven p orbitals, which aren't counted, often outweigh it.", "The isomer shift is against Ir metal, from the density at the nucleus by a straight line that is fitted to the measured shifts of 7 sites. So few sites make the known error itself unsure, and five of them are complex ions, which we calculated in salts of our own choice."]}, "run_times": {"this_property": ["r²SCAN single point with electric field gradients (20 atoms, 700 k-points, spin-polarised): 4.3 min on 60 vCPUs (Intel Xeon).", "r²SCAN single point with electric field gradients on a coarser k-mesh as a check (20 atoms, 324 k-points, spin-polarised): 4.0 min on 16 vCPUs (Intel Xeon).", "r²SCAN single point (20 atoms, 324 k-points, spin-polarised): 2.1 min on 16 vCPUs (AMD EPYC).", "Together these used 5.9 vCPU-hours."]}}